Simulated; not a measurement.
{"formula": "Cs2Li2UTe4", "space_group": "C2/m", "property": "band gap", "method": {"name": "HSE06, without phonons or spin–orbit coupling", "program": "dft", "known_error": "We have no test on such magnets, and in our tests on four magnetic dioxides of actinides HSE06 missed the measured gap by 0.3 eV on average."}, "notes": ["Whether the gap is direct is judged in the zone of the magnetic cell, which is twice as large as the crystal's primitive cell and folds its bands.", "Spin–orbit coupling, which is left out, splits a partly filled f shell, and may change this gap markedly.", "The remaining notes are on the crystal's structure and ground state.", "A partly filled 5f shell has several states in r²SCAN, and a calculation can end in one that is up to 0.1 eV per atom above the lowest, with another gap and another ranking of the magnetic orders. In our tests, r²SCAN's volumes for metals with moments on uranium ran from 4% too small to 7% too large.", "r²SCAN+rVV10 can choose the wrong magnetic order, or give one to a crystal that really has none."], "caution": "The crystal's structure or ground state is in some doubt; see the notes after the results.", "structure": {"cell": {"a": 16.732, "b": 4.606, "c": 8.731, "beta": 108.88}, "sites": [["Cs", "4i", 0.1367, 0, 0.5639], ["Li", "4i", 0.3196, 0, 0.0138], ["U", "2a", 0, 0, 0], ["Te", "4i", 0.192, 0, 0.164], ["Te", "4i", 0.4845, 0, 0.227]], "relaxed_in": "r²SCAN+rVV10", "starting_structure": "a calculated one from the Alexandria database"}, "values": {"band_gap_eV": 1.74, "gap_type": "indirect", "least_direct_gap_eV": 2.02, "band_gap_with_spin_orbit_eV": null}, "ground_state": {"method": "r²SCAN+rVV10", "program": "dft", "energy_above_hull_meV_per_atom": 0, "band_gap_eV": 0.38, "band_gap_with_spin_orbit_eV": 0.28, "magnetic_order": "antiferromagnetic", "kind_of_order_is_decided_in_this_method": false}, "notes_on_the_results": {"notes": ["HSE06 with spin–orbit coupling isn't set up here for magnets. The change that the coupling makes in r²SCAN+rVV10 would leave a gap of 1.63 eV, but what it does to this partly filled shell there needn't hold in HSE06.", "The remaining notes are on the crystal's structure and ground state.", "The ground state's moments on uranium are the spins alone, without the orbital moments that spin–orbit coupling brings. The real moments on uranium, and their order, may be quite different, and in many such metals they vanish.", "The magnetic order is undecided, since the lowest states are too close to rank with confidence."]}, "run_times": {"this_property": ["HSE06 single point with band energies, 2 runs (18 atoms, 24 k-points, spin-polarised): 16 min (bands at 4 k-points) and 20 min (bands at 5 k-points) on 32 vCPUs (Intel Xeon).", "PBEsol+U single point, 2 runs (18 atoms, 5 k-points, spin-polarised): 36 s to 5.1 min each on 4 vCPUs (Intel Xeon).", "PBEsol+U search for the lowest filling of the orbitals (18 atoms, 5 k-points, spin-polarised, light settings): 5.8 min on 4 vCPUs (Intel Xeon).", "Together these used 20 vCPU-hours."]}}